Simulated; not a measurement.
{"formula": "Ta2MnRu3", "space_group": "P4/mmm", "property": "plasma frequency and Fermi velocity", "method": {"name": "r²SCAN", "program": "The DFT code and BoltzTraP2 26.3.1", "known_error": "In our tests on 28 metals, its plasma frequencies missed the measured ones by 13% in the median and were mostly too high, most of all in the magnets Fe and FeSn, at 1.7 and 2.6 times the measured."}, "notes": ["BoltzTraP2 interpolated the bands from 720 irreducible k-points. The sums over the Fermi surface are at 300 K, without spin–orbit coupling. The plasma frequency is Drude's, unscreened. All electrons are taken to have one mean free path λ, which isn't calculated. Correlations that make electrons heavier are left out.", "These are the figures of the magnetic order that is given, and can change much with that order.", "The remaining notes are on the crystal's structure and ground state.", "r²SCAN can give a metal moments that are too large, or that the real one lacks, and can choose the wrong order."], "caution": "The crystal's structure or ground state is in some doubt; see the notes after the results.", "values": {"plasma_frequency_eV": 2.76, "rms_fermi_velocity_1e5_m_per_s": 3.88, "resistivity_times_mean_free_path_1e-16_ohm_m2": 26.5, "lowest_plasma_frequency_eV": 1.58, "highest_plasma_frequency_eV": 3.2, "resistivity_times_mean_free_path_along_best_axis_1e-16_ohm_m2": 19.6, "resistivity_times_mean_free_path_along_worst_axis_1e-16_ohm_m2": 88.8}, "structure": {"cell": {"a": 3.154, "c": 9.21}, "sites": [["Ta", "2g", 0, 0, 0.3221], ["Mn", "1a", 0, 0, 0], ["Ru", "1d", 0.5, 0.5, 0.5], ["Ru", "2h", 0.5, 0.5, 0.1695]], "relaxed_in": "r²SCAN", "starting_structure": "a calculated one from the Alexandria database"}, "ground_state": {"method": "r²SCAN", "program": "dft", "energy_above_hull_meV_per_atom": 0, "magnetic_order": "antiferromagnetic", "kind_of_order_is_decided_in_this_method": false}, "notes_on_the_results": {"notes": ["The plasma frequency is 3.20 eV in the ab plane and 1.58 along c, with a root mean square of 2.76. On their own k-mesh, these sums have 0.30 states per eV and atom at the Fermi level.", "The resistivity times λ is 19.6 × 10⁻¹⁶ Ω m² in the ab plane and 88.8 along c, with a harmonic mean of 26.5.", "The remaining notes are on the crystal's structure and ground state.", "The magnetic order is undecided, since the lowest states are too close to rank with confidence."]}, "run_times": {"this_property": ["r²SCAN single point with band energies, 8 runs (12 atoms, 484 k-points, spin-polarised): from 19 s (bands at 63 k-points) to 57 s (bands at 320 k-points) on 16 vCPUs (AMD EPYC), summing to 5.0 min.", "BoltzTraP2, band interpolation and Boltzmann transport, 4 runs (12 atoms): from 4 s (22 bands, 63 irreducible k-points) to 9 s (22 bands, 720 irreducible k-points) on 4 vCPUs (AMD EPYC), summing to 25 s.", "Together these used 82 vCPU-minutes."]}}